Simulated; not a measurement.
{"formula": "KPdBrF2", "space_group": "Cmcm", "property": "relaxed structure and formation energy", "method": {"name": "r²SCAN", "program": "dft", "known_error": "On oxides and halides in our tests, it missed measured formation enthalpies by 0.07 eV per atom and volumes by 1% on average. Its competing phases and elements may have used any of our builds. Put on one zero, their energies agreed within 0.13 meV per atom in nine of ten, but about one magnetic run in fifty ended in another state."}, "notes": ["A learned potential took the relaxation's first steps, and DFT finished it. No distortion of lower symmetry was looked for, except any that an order of spins or orbitals brings, so the crystal may be unstable against one.", "The hull is built from a list of measured and predicted phases of these elements, in the same method. Most of those were relaxed by a learned potential and then loosely by DFT, which in a few left the potential's cell as it was.", "In our tests the cohesive energies of 22 transition metals missed by 0.4 eV per atom on average, and a compound carries its elements' errors in proportion.", "The states at the Fermi level are averaged over about 0.1 eV.", "The formation energy is relative to bcc K, fcc Pd (ferromagnetic in r²SCAN, unlike the real metal; the moments lower that metal by about 10 meV per Pd atom), solid Br₂ and F₂ molecules.", "Our list of phases has no other structure of this formula, so none was compared."], "caution": "Some of these results are doubtful; see the notes after them.", "structure": {"cell": {"a": 3.843, "b": 13.061, "c": 7.468}, "sites": [["K", "4c", 0, 0.2684, 0.25], ["Pd", "4a", 0, 0, 0], ["Br", "4c", 0, 0.5226, 0.25], ["F", "8f", 0, 0.1507, 0.5397]], "relaxed_in": "r²SCAN", "before_relaxation": {"source": "a calculated one from the Alexandria database", "space_group": "Cmcm", "cell": {"a": 3.874, "b": 13.538, "c": 7.494}, "sites": [["K", "4c", 0, 0.271, 0.25], ["Pd", "4a", 0, 0, 0], ["Br", "4c", 0, 0.5188, 0.25], ["F", "8f", 0, 0.1491, 0.5337]]}}, "values": {"formation_energy_eV_per_atom": -1.76, "energy_above_hull_meV_per_atom": 40, "cohesive_energy_eV_per_atom": 3.37, "band_gap_eV": 0.0, "states_at_fermi_level_per_eV_per_atom": 0.23, "unenhanced_sommerfeld_coefficient_mJ_per_K2_per_mol_of_atoms": 0.55, "density_g_per_cm3": 4.67, "volume_Å3_per_atom": 18.74, "magnetic_order": "none", "list_of_orders": [{"order": "parallel spins", "energy_meV_per_magnetic_atom": -3.3}, {"order": "no moments", "energy_meV_per_magnetic_atom": 0}], "dimensions_of_bonding": 3, "is_polar": false, "nearest_neighbours_Å": {"Pd–F": 1.99, "K–F": 2.65, "Pd–Br": 2.7}, "neighbours": {"K": "6 F (2 at 2.65 and 4 at 2.70 Å) and 1 Br at 3.32 Å [2 more Br at 3.74 Å]", "Pd": "2 F at 1.99 Å (180° apart) and 4 Br at 2.70 Å [PdF₂Br₄ octahedron]", "Br": "4 Pd at 2.70 Å and 1 K at 3.32 Å", "F": "1 Pd at 1.99 Å and 3 K (1 at 2.65 and 2 at 2.70 Å)"}, "shortest_distances_of_other_pairs_Å": {"Pd–Pd": 3.73, "K–K": 3.84, "K–Pd": 3.97}, "lowest_mixture_of_other_formulas": [{"formula": "K2PdF4", "space_group": "C2/m", "share_of_atoms": 0.7, "formation_energy_eV_per_atom": -2.387, "structure_is_from": "the Materials Project"}, {"formula": "PdBr2", "space_group": "P2_1/c", "share_of_atoms": 0.3, "formation_energy_eV_per_atom": -0.43, "structure_is_by_analogy": true}], "energy_above_that_mixture_meV_per_atom": 40}, "notes_on_the_results": {"notes": ["Through its 4 Br and 2 F, Pd shares edges with 4 Pd, and corners with 4 Pd (Pd–Br–Pd 167°). That count leaves out K.", "This is the lowest state found from seven collinear starts. The list's distances and energies, per Pd, are from rougher runs with fewer k-points, on the structure relaxed from parallel spins. With the two compared states relaxed and with the full k-points, the lowest of them loses its moments.", "It has no gap, as the valence and conduction bands overlap, by at least 0.25 eV.", "In our runs, under 1% of the halogen-rich crystals that began from a measured structure were metals without moments. So the real crystal may distort, split its valences or take moments, and have a gap, though HSE06 seldom opened one in such a metal's own structure."]}, "run_times": {"relaxation_and_ground_state": ["The learned potential PET-MAD, first guess at the structure, which DFT may not use (10 atoms): 13 s on 4 vCPUs (Intel Xeon).", "r²SCAN single point, 8 runs (10 atoms): from 11 s (120 k-points, light settings) to 36 s (540 k-points) on 4 vCPUs (Intel Xeon), summing to 2.9 min.", "r²SCAN single point, 6 runs (spin-polarised): from 5 s (20 atoms, 60 k-points, light settings) to 33 s (10 atoms, 540 k-points) on 16 vCPUs, summing to 1.8 min.", "r²SCAN relaxation, 3 runs (10 atoms): from 10 s (240 k-points, 6 steps) to 28 s (540 k-points, spin-polarised, 5 steps) on 16 vCPUs (Intel Xeon), summing to 57 s.", "r²SCAN single point with band energies, 2 runs (10 atoms, 240 k-points): 5 s (bands at 208 k-points) and 16 s (bands at 674 k-points) on 16 vCPUs.", "r²SCAN single point with band energies, 2 runs (10 atoms, 240 k-points): 33 s (bands at 74 k-points) and 34 s (bands at 70 k-points) on 4 vCPUs (Intel Xeon).", "Together these used 66 vCPU-minutes."]}}